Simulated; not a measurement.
{"series": "Permittivity and gap: rutile TiO₂ with 1 Mg for Ti and 1 O vacancy in 8 formula units, in the lowest arrangement found, as a (101) film clamped to the lattice of an electrode", "what_changes": "the electrode", "about": "These values are gathered from the members' own records, and the series may have further members that aren't given here. A pair of members is compared in the methods that have both. The methods disagree on it if two put it in opposite orders, each by more than any stated margin, and it's otherwise too close to tell if one is within that margin. Signs are counted likewise. A percentage is null where the mean size is within the margin. Agreement between methods doesn't show that they're right.", "quantities": [{"quantity": "1000 over the static permittivity normal to the film", "methods_and_checks": ["DFT in VASP at 0 K, in small ordered cells, from structures that the learned potential PET-MAD proposed. Each functional has its own relaxations. A ferroelectric cell's permittivity is that of one frozen domain. So a dopant or strain that makes it more polar can lower it here, and yet raise it at room temperature, by bringing the Curie point nearer. No such permittivity has a check against measurements. Of the checks against measurements that bear on such cells, r²SCAN+rVV10 passed 1 and missed 4, as the members' records say. It missed the check of changes with doping and alloying. A doped cell is one arrangement in one shape of cell, either of which can decide the sign of a change. Undoped rutile TiO₂ is much too soft here. Its permittivity in r²SCAN+rVV10 is about 270 along a and 440 along c, against a measured 90 and 167 at room temperature, and 115 and 251 at 4 K (Samara and Peercy). So it probably turns polar too readily with strain or dopants. In PBEsol even the stress-free crystal distorts, by its vibration at (½, ½, ¼), which the real one doesn't."], "members": [{"member": "IrO₂", "note": "By formal charges, its ions' shifts give a polarisation in µC/cm² of 14.5 in r²SCAN+rVV10, 15.7 in PBEsol and 15.2 in the LDA. Since the film keeps the shear of its dopants' order, lengths in its plane differ by up to 1.0% in r²SCAN+rVV10 from those of an unsheared film on that electrode, whose permittivity could differ by tens of percent. Its own record lists a doubt.", "r²SCAN+rVV10": 12.7, "PBEsol": 10.4, "LDA": 14.0}, {"member": "MoO₂", "note": "By formal charges, its ions' shifts give a polarisation in µC/cm² of 12.1 in r²SCAN+rVV10, 13.5 in PBEsol and 15.3 in the LDA. Since the film keeps the shear of its dopants' order, lengths in its plane differ by up to 1.1% in r²SCAN+rVV10 from those of an unsheared film on that electrode, whose permittivity could differ by tens of percent. Its own record lists a doubt.", "r²SCAN+rVV10": 12.7, "PBEsol": 9.5, "LDA": 9.8}, {"member": "RuO₂", "note": "By formal charges, its ions' shifts give a polarisation in µC/cm² of 14.4 in r²SCAN+rVV10, 15.4 in PBEsol and 15 in the LDA. Since the film keeps the shear of its dopants' order, lengths in its plane differ by up to 1.0% in r²SCAN+rVV10 from those of an unsheared film on that electrode, whose permittivity could differ by tens of percent. Its own record lists a doubt.", "r²SCAN+rVV10": 13.0, "PBEsol": 10.9, "LDA": 14.2}, {"member": "SnO₂", "note": "By formal charges, its ions' shifts give a polarisation in µC/cm² of 17.7 in r²SCAN+rVV10, 20.1 in PBEsol and 19.4 in the LDA. Since the film keeps the shear of its dopants' order, lengths in its plane differ by up to 1.1% in r²SCAN+rVV10 from those of an unsheared film on that electrode, whose permittivity could differ by tens of percent. Its own record lists a doubt.", "r²SCAN+rVV10": 11.6, "PBEsol": 9.8, "LDA": 9.2}], "agreement": {"margin": 0.4, "all methods": {"on_each_member's_sign": {"agree": 4, "disagree": 0}, "on_each_pair's_order": {"agree": 2, "disagree": 0, "too_close_to_tell": 4}}, "PBEsol against r²SCAN+rVV10": {"on_each_member's_sign": {"agree": 4, "disagree": 0}, "on_each_pair's_order": {"agree": 2, "disagree": 0, "too_close_to_tell": 4}, "mean_difference": -2.35, "mean_absolute_difference_as_percent_of_the_mean_size": 18.8, "mean_absolute_difference_in_changes_between_members_as_percent_of_their_mean_size": 104.8}, "LDA against r²SCAN+rVV10": {"on_each_member's_sign": {"agree": 4, "disagree": 0}, "on_each_pair's_order": {"agree": 3, "disagree": 0, "too_close_to_tell": 3}, "mean_difference": -0.7, "mean_absolute_difference_as_percent_of_the_mean_size": 15.6, "mean_absolute_difference_in_changes_between_members_as_percent_of_their_mean_size": 385.7}}}, {"quantity": "1000 over the mean static permittivity", "methods_and_checks": ["DFT in VASP at 0 K, in small ordered cells, from structures that the learned potential PET-MAD proposed. Each functional has its own relaxations. A ferroelectric cell's permittivity is that of one frozen domain. So a dopant or strain that makes it more polar can lower it here, and yet raise it at room temperature, by bringing the Curie point nearer. No such permittivity has a check against measurements. Of the checks against measurements that bear on such cells, r²SCAN+rVV10 passed 1 and missed 4, as the members' records say. It missed the check of changes with doping and alloying. A doped cell is one arrangement in one shape of cell, either of which can decide the sign of a change. Undoped rutile TiO₂ is much too soft here. Its permittivity in r²SCAN+rVV10 is about 270 along a and 440 along c, against a measured 90 and 167 at room temperature, and 115 and 251 at 4 K (Samara and Peercy). So it probably turns polar too readily with strain or dopants. In PBEsol even the stress-free crystal distorts, by its vibration at (½, ½, ¼), which the real one doesn't."], "members": [{"member": "IrO₂", "note": "By formal charges, its ions' shifts give a polarisation in µC/cm² of 14.5 in r²SCAN+rVV10, 15.7 in PBEsol and 15.2 in the LDA. Since the film keeps the shear of its dopants' order, lengths in its plane differ by up to 1.0% in r²SCAN+rVV10 from those of an unsheared film on that electrode, whose permittivity could differ by tens of percent. Its own record lists a doubt.", "r²SCAN+rVV10": 14.0, "PBEsol": 11.5, "LDA": 15.4}, {"member": "MoO₂", "note": "By formal charges, its ions' shifts give a polarisation in µC/cm² of 12.1 in r²SCAN+rVV10, 13.5 in PBEsol and 15.3 in the LDA. Since the film keeps the shear of its dopants' order, lengths in its plane differ by up to 1.1% in r²SCAN+rVV10 from those of an unsheared film on that electrode, whose permittivity could differ by tens of percent. Its own record lists a doubt.", "r²SCAN+rVV10": 10.7, "PBEsol": 8.6, "LDA": 9.5}, {"member": "RuO₂", "note": "By formal charges, its ions' shifts give a polarisation in µC/cm² of 14.4 in r²SCAN+rVV10, 15.4 in PBEsol and 15 in the LDA. Since the film keeps the shear of its dopants' order, lengths in its plane differ by up to 1.0% in r²SCAN+rVV10 from those of an unsheared film on that electrode, whose permittivity could differ by tens of percent. Its own record lists a doubt.", "r²SCAN+rVV10": 14.6, "PBEsol": 12.8, "LDA": 15.8}, {"member": "SnO₂", "note": "By formal charges, its ions' shifts give a polarisation in µC/cm² of 17.7 in r²SCAN+rVV10, 20.1 in PBEsol and 19.4 in the LDA. Since the film keeps the shear of its dopants' order, lengths in its plane differ by up to 1.1% in r²SCAN+rVV10 from those of an unsheared film on that electrode, whose permittivity could differ by tens of percent. Its own record lists a doubt.", "r²SCAN+rVV10": 11.6, "PBEsol": 11.6, "LDA": 10.6}], "agreement": {"margin": 0.4, "all methods": {"on_each_member's_sign": {"agree": 4, "disagree": 0}, "on_each_pair's_order": {"agree": 4, "disagree": 0, "too_close_to_tell": 2}}, "PBEsol against r²SCAN+rVV10": {"on_each_member's_sign": {"agree": 4, "disagree": 0}, "on_each_pair's_order": {"agree": 5, "disagree": 0, "too_close_to_tell": 1}, "mean_difference": -1.6, "mean_absolute_difference_as_percent_of_the_mean_size": 12.6, "mean_absolute_difference_in_changes_between_members_as_percent_of_their_mean_size": 55.3}, "LDA against r²SCAN+rVV10": {"on_each_member's_sign": {"agree": 4, "disagree": 0}, "on_each_pair's_order": {"agree": 5, "disagree": 0, "too_close_to_tell": 1}, "mean_difference": 0.1, "mean_absolute_difference_as_percent_of_the_mean_size": 9.4, "mean_absolute_difference_in_changes_between_members_as_percent_of_their_mean_size": 70.9}}}, {"quantity": "the permittivity between fields of ±1 MV/cm normal to the film", "methods_and_checks": ["DFT in VASP at 0 K, in small ordered cells, from structures that the learned potential PET-MAD proposed. Each functional has its own relaxations. Of the checks against measurements that bear on such cells, r²SCAN+rVV10 passed none and missed 1, as the members' records say. A doped cell is one arrangement in one shape of cell, either of which can decide the sign of a change."], "members": [{"member": "IrO₂", "note": "Since the film keeps the shear of its dopants' order, lengths in its plane differ by up to 1.0% in r²SCAN+rVV10 from those of an unsheared film on that electrode, whose permittivity could differ by tens of percent. Its own record lists a doubt.", "r²SCAN+rVV10": 77.6, "PBEsol": 93.2, "LDA": 70.4}, {"member": "MoO₂", "note": "Since the film keeps the shear of its dopants' order, lengths in its plane differ by up to 1.1% in r²SCAN+rVV10 from those of an unsheared film on that electrode, whose permittivity could differ by tens of percent. Its own record lists a doubt.", "r²SCAN+rVV10": 82.4, "PBEsol": 110.0, "LDA": 92.3}, {"member": "RuO₂", "note": "Since the film keeps the shear of its dopants' order, lengths in its plane differ by up to 1.0% in r²SCAN+rVV10 from those of an unsheared film on that electrode, whose permittivity could differ by tens of percent. Its own record lists a doubt.", "r²SCAN+rVV10": 76.2, "PBEsol": 89.8, "LDA": 69.6}, {"member": "SnO₂", "note": "The field switches it in the LDA. Since the film keeps the shear of its dopants' order, lengths in its plane differ by up to 1.1% in r²SCAN+rVV10 from those of an unsheared film on that electrode, whose permittivity could differ by tens of percent. Its own record lists a doubt.", "r²SCAN+rVV10": 87.0, "PBEsol": 97.8, "LDA": 125.0}], "agreement": {"margin": 2.6, "all methods": {"on_each_member's_sign": {"agree": 4, "disagree": 0}, "on_each_pair's_order": {"agree": 4, "disagree": 1, "too_close_to_tell": 1}}, "PBEsol against r²SCAN+rVV10": {"on_each_member's_sign": {"agree": 4, "disagree": 0}, "on_each_pair's_order": {"agree": 4, "disagree": 1, "too_close_to_tell": 1}, "mean_difference": 16.9, "mean_absolute_difference_as_percent_of_the_mean_size": 20.9, "mean_absolute_difference_in_changes_between_members_as_percent_of_their_mean_size": 140.9}, "LDA against r²SCAN+rVV10": {"on_each_member's_sign": {"agree": 4, "disagree": 0}, "on_each_pair's_order": {"agree": 5, "disagree": 0, "too_close_to_tell": 1}, "mean_difference": 8.52, "mean_absolute_difference_as_percent_of_the_mean_size": 19.1, "mean_absolute_difference_in_changes_between_members_as_percent_of_their_mean_size": 408.9}}}, {"quantity": "the gap, in eV", "methods_and_checks": ["DFT in VASP at 0 K, in small ordered cells, from structures that the learned potential PET-MAD proposed. Each functional has its own relaxations, but for the hybrids and any G₀W₀, which are on the r²SCAN+rVV10 structures. Of the checks against measurements that bear on such cells, HSE06 passed 1 and missed none, as the members' records say. A doped cell is one arrangement in one shape of cell, either of which can decide the sign of a change."], "members": [{"member": "IrO₂", "note": "Since the film keeps the shear of its dopants' order, lengths in its plane differ by up to 1.0% in r²SCAN+rVV10 from those of an unsheared film on that electrode, whose permittivity could differ by tens of percent. Its own record lists a doubt.", "r²SCAN+rVV10": 2.57, "PBEsol": 2.2, "LDA": 2.18, "HSE06": 3.77, "dielectric-dependent hybrid": 3.64}, {"member": "MoO₂", "note": "Since the film keeps the shear of its dopants' order, lengths in its plane differ by up to 1.1% in r²SCAN+rVV10 from those of an unsheared film on that electrode, whose permittivity could differ by tens of percent. Its own record lists a doubt.", "r²SCAN+rVV10": 2.65, "PBEsol": 2.29, "LDA": 2.23, "HSE06": 3.85, "dielectric-dependent hybrid": 3.81}, {"member": "RuO₂", "note": "Since the film keeps the shear of its dopants' order, lengths in its plane differ by up to 1.0% in r²SCAN+rVV10 from those of an unsheared film on that electrode, whose permittivity could differ by tens of percent. Its own record lists a doubt.", "r²SCAN+rVV10": 2.58, "PBEsol": 2.2, "LDA": 2.19, "HSE06": 3.78, "dielectric-dependent hybrid": 3.63}, {"member": "SnO₂", "note": "Since the film keeps the shear of its dopants' order, lengths in its plane differ by up to 1.1% in r²SCAN+rVV10 from those of an unsheared film on that electrode, whose permittivity could differ by tens of percent. Its own record lists a doubt.", "r²SCAN+rVV10": 2.63, "PBEsol": 2.32, "LDA": 2.24, "HSE06": 3.84, "dielectric-dependent hybrid": 3.8}], "agreement": {"margin": 0.02, "all methods": {"on_each_member's_sign": {"agree": 4, "disagree": 0}, "on_each_pair's_order": {"agree": 4, "disagree": 0, "too_close_to_tell": 2}}, "PBEsol against r²SCAN+rVV10": {"on_each_member's_sign": {"agree": 4, "disagree": 0}, "on_each_pair's_order": {"agree": 4, "disagree": 0, "too_close_to_tell": 2}, "mean_difference": -0.355, "mean_absolute_difference_as_percent_of_the_mean_size": 13.6, "mean_absolute_difference_in_changes_between_members_as_percent_of_their_mean_size": 75.9}, "LDA against r²SCAN+rVV10": {"on_each_member's_sign": {"agree": 4, "disagree": 0}, "on_each_pair's_order": {"agree": 4, "disagree": 0, "too_close_to_tell": 2}, "mean_difference": -0.397, "mean_absolute_difference_as_percent_of_the_mean_size": 15.2, "mean_absolute_difference_in_changes_between_members_as_percent_of_their_mean_size": 31.0}, "HSE06 against r²SCAN+rVV10": {"on_each_member's_sign": {"agree": 4, "disagree": 0}, "on_each_pair's_order": {"agree": 4, "disagree": 0, "too_close_to_tell": 2}, "mean_difference": 1.2, "mean_absolute_difference_as_percent_of_the_mean_size": 46.1, "mean_absolute_difference_in_changes_between_members_as_percent_of_their_mean_size": 10.3}, "dielectric-dependent hybrid against r²SCAN+rVV10": {"on_each_member's_sign": {"agree": 4, "disagree": 0}, "on_each_pair's_order": {"agree": 4, "disagree": 0, "too_close_to_tell": 2}, "mean_difference": 1.11, "mean_absolute_difference_as_percent_of_the_mean_size": 42.7, "mean_absolute_difference_in_changes_between_members_as_percent_of_their_mean_size": 155.2}}}]}